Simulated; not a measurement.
{"formula": "YBO2Se", "space_group": "Cmc2_1", "property": "infrared spectrum", "method": {"name": "r²SCAN, from the harmonic vibrations at Γ and the Born charges", "program": "dft", "known_error": "In our tests of r²SCAN on 200 measured infrared and Raman lines of 41 crystals, half of the frequencies were within 1.6% and nine in ten within 7%, soft ones worst, but no intensity was compared with a measurement."}, "notes": ["By symmetry, the optical modes are 5A2, seen in Raman spectra alone; and 9A1 + 4B1 + 9B2, seen in both Raman and infrared spectra.", "Only a few kinds of bond are examined in naming a mode's motion, so it may also stretch others.", "The lines are at their harmonic, transverse frequencies. Stability away from Γ wasn't calculated. Intensities are areas, averaged over directions and for a mole of the formula as it's written. A relative one has the largest as 100, and is null where symmetry forbids the line. Brackets give the direction of the field that is absorbed. Only the main shares of the kinetic energy are given.", "The remaining notes are on the crystal's structure and ground state.", "The gap in r²SCAN is typically 20 to 30% too narrow, by our tests."], "caution": "Some of these results are doubtful; see the notes after them.", "structure": {"cell": {"a": 5.635, "b": 16.49, "c": 4.18}, "sites": [["Y", "4a", 0, 0.1805, 0], ["B", "4a", 0, 0.0403, 0.4118], ["O", "4a", 0, 0.0315, 0.0808], ["O", "4a", 0, 0.116, 0.5155], ["Se", "4a", 0, 0.31, 0.5076]], "relaxed_in": "r²SCAN", "starting_structure": "a calculated one from the Open Quantum Materials Database"}, "values": {"infrared_active_lines": 22, "strongest_line_cm-1": 1465, "its_intensity_km_per_mol": 2280, "total_intensity_km_per_mol": 4646, "highest_polar_longitudinal_frequency_cm-1": 1587, "lines": [{"frequency_cm-1": 80, "symmetry": "B1 (∥ a)", "relative_intensity": 0, "raman_active": true, "kinetic_energy": "O 66%, B 21%"}, {"frequency_cm-1": 92, "symmetry": "A2", "relative_intensity": null, "raman_active": true, "kinetic_energy": "Y 56%, Se 27%, O 16%"}, {"frequency_cm-1": 96, "symmetry": "B2 (∥ b)", "relative_intensity": 0, "raman_active": true, "kinetic_energy": "Se 92%"}, {"frequency_cm-1": 103, "symmetry": "A1 (∥ c)", "relative_intensity": 3, "raman_active": true, "kinetic_energy": "Se 63%, Y 26%"}, {"frequency_cm-1": 120, "symmetry": "A1 (∥ c)", "relative_intensity": 0, "raman_active": true, "kinetic_energy": "Se 92%"}, {"frequency_cm-1": 130, "symmetry": "B2 (∥ b)", "relative_intensity": 0, "raman_active": true, "kinetic_energy": "Y 89%"}, {"frequency_cm-1": 141, "symmetry": "A2", "relative_intensity": null, "raman_active": true, "kinetic_energy": "O 98%"}, {"frequency_cm-1": 163, "symmetry": "B2 (∥ b)", "relative_intensity": 2, "raman_active": true, "kinetic_energy": "Se 62%, Y 30%"}, {"frequency_cm-1": 174, "symmetry": "B1 (∥ a)", "relative_intensity": 2, "raman_active": true, "kinetic_energy": "O 89%"}, {"frequency_cm-1": 175, "symmetry": "A2", "relative_intensity": null, "raman_active": true, "kinetic_energy": "O 68%, Y 24%"}, {"frequency_cm-1": 188, "symmetry": "A1 (∥ c)", "relative_intensity": 0, "raman_active": true, "kinetic_energy": "Y 90%"}, {"frequency_cm-1": 189, "symmetry": "B1 (∥ a)", "relative_intensity": 16, "raman_active": true, "kinetic_energy": "Se 56%, Y 44%"}, {"frequency_cm-1": 202, "symmetry": "A2", "relative_intensity": null, "raman_active": true, "kinetic_energy": "Se 73%, Y 18%"}, {"frequency_cm-1": 212, "symmetry": "A1 (∥ c)", "relative_intensity": 7, "raman_active": true, "kinetic_energy": "O 47%, Y 33%, B 20%"}, {"frequency_cm-1": 246, "symmetry": "B2 (∥ b)", "relative_intensity": 8, "raman_active": true, "kinetic_energy": "O 57%, Y 28%"}, {"frequency_cm-1": 369, "symmetry": "A1 (∥ c)", "relative_intensity": 4, "raman_active": true, "kinetic_energy": "O 91%"}, {"frequency_cm-1": 446, "symmetry": "B2 (∥ b)", "relative_intensity": 0, "raman_active": true, "kinetic_energy": "O 94%"}, {"frequency_cm-1": 637, "symmetry": "A2", "relative_intensity": null, "raman_active": true, "kinetic_energy": "B 90%"}, {"frequency_cm-1": 691, "symmetry": "A1 (∥ c)", "relative_intensity": 7, "raman_active": true, "kinetic_energy": "O 71%, B 28%"}, {"frequency_cm-1": 697, "symmetry": "B1 (∥ a)", "relative_intensity": 4, "raman_active": true, "kinetic_energy": "B 71%, O 29%"}, {"frequency_cm-1": 734, "symmetry": "B2 (∥ b)", "relative_intensity": 0, "raman_active": true, "kinetic_energy": "O 87%"}, {"frequency_cm-1": 761, "symmetry": "A1 (∥ c)", "relative_intensity": 3, "raman_active": true, "kinetic_energy": "O 88%"}, {"frequency_cm-1": 1119, "symmetry": "B2 (∥ b)", "relative_intensity": 0, "raman_active": true, "kinetic_energy": "O 100%", "motion": "stretches B–O"}, {"frequency_cm-1": 1228, "symmetry": "A1 (∥ c)", "relative_intensity": 42, "raman_active": true, "kinetic_energy": "B 53%, O 47%", "motion": "stretches B–O"}, {"frequency_cm-1": 1250, "symmetry": "B2 (∥ b)", "relative_intensity": 1, "raman_active": true, "kinetic_energy": "B 87%", "motion": "stretches B–O"}, {"frequency_cm-1": 1465, "symmetry": "B2 (∥ b)", "relative_intensity": 100, "raman_active": true, "kinetic_energy": "B 72%, O 28%", "motion": "stretches B–O"}, {"frequency_cm-1": 1496, "symmetry": "A1 (∥ c)", "relative_intensity": 2, "raman_active": true, "kinetic_energy": "B 71%, O 29%", "motion": "stretches B–O"}]}, "ground_state": {"method": "r²SCAN", "program": "dft", "energy_above_hull_meV_per_atom": 0, "magnetic_order": "none"}, "notes_on_the_results": {"notes": ["The Born charges, as means over directions and each element's atoms, are 3.75 for Y, 2.45 for B, −2.00 for O and −2.20 for Se. A line's dipole needn't follow from the mean Born charges, since their principal values run from 2.82 to 4.56 for Y, from 0.71 to 3.94 for B, from −3.30 to −0.55 for O and from −3.69 to −1.09 for Se.", "The stiffness against its softest strain is too small, or too uncertain, to tell whether the structure is mechanically stable."]}, "run_times": {"this_property": ["r²SCAN DFPT Γ-point phonons, permittivity and Born charges with their ground state (10 atoms, 48 k-points, further k-points of its own for the field's response): 30 s on 16 vCPUs (AMD EPYC)."]}}